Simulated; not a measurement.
{"formula": "Sc6CuIn5", "space_group": "Cmmm", "property": "magnetic ground state among collinear orders", "method": {"name": "r²SCAN", "program": "dft", "known_error": "On metals with no moment on V to Ni or in an f shell in our tests, it told rightly whether a magnet has a net moment or is an antiferromagnet in 4 of 7, gave moments to 7 of 18 that have no magnetic order, and made weak magnets' moments several times too large. Its competing phases and elements may have used any of our builds. Put on one zero, their energies agreed within 0.13 meV per atom in nine of ten, but about one magnetic run in fifty ended in another state."}, "notes": ["The moments are spins alone, and a site's is that within a sphere whose radius is about 0.4 of its atom's shortest bond.", "A label such as Sc1 counts that element's sites, in the structure's order."], "caution": "Some of these results are doubtful; see the notes after them.", "values": {"magnetic_order": "antiferromagnetic", "kind_of_order_is_decided_in_this_method": false, "net_moment_μB_per_formula_unit": 0.0, "site_moments_μB": {"Sc1": [0.27, -0.27], "Sc2": [0.27, -0.27]}, "list_of_orders": [{"order": "spins opposed in none of the Sc2–Sc2 pairs at 3.26 Å, none of the Sc1–Sc1 pairs at 3.99 Å and all of the Sc2–Sc2 pairs at 4.27 Å", "energy_meV_per_magnetic_atom": -2.4}, {"order": "the ground state's order (spins opposed in none of the Sc2–Sc2 pairs at 3.26 Å, all of the Sc1–Sc1 pairs at 3.99 Å and all of the Sc2–Sc2 pairs at 4.27 Å)", "energy_meV_per_magnetic_atom": -1.9}, {"order": "parallel spins", "energy_meV_per_magnetic_atom": 0}]}, "structure": {"cell": {"a": 4.53, "b": 13.627, "c": 8.335}, "sites": [["Sc", "4k", 0, 0, 0.2396], ["Sc", "8n", 0, 0.336, 0.2439], ["Cu", "2b", 0.5, 0, 0], ["In", "2c", 0.5, 0, 0.5], ["In", "4i", 0, 0.1628, 0], ["In", "4j", 0, 0.167, 0.5]], "relaxed_in": "r²SCAN", "starting_structure": "a calculated one from the Alexandria database"}, "ground_state": {"method": "r²SCAN", "program": "dft", "energy_above_hull_meV_per_atom": 48}, "notes_on_the_results": {"notes": ["By their coarse meshes of k-points, the list's energies can be several meV off.", "The magnetic order is undecided, since the lowest states are too close to rank with confidence. One of them has a net moment of 1.8 μB per formula unit, and the values are for another. Spins are parallel out to 3.26 Å, and opposed in all of the Sc1–Sc1 pairs at 3.99 Å and in all of the Sc2–Sc2 pairs at 4.07 Å. The spins form alternating (001) layers, 4.0 to 4.3 Å apart. DFT often gives a metal weak moments that the real one lacks, so this one's may not be real.", "This is the lowest state found from 34 collinear starts. The list's distances and energies, per Sc, are from rougher runs with fewer k-points, on the structure relaxed from parallel spins. With the full k-points, and relaxed only where that promised a gain, this state lies 3.6 meV per Sc below parallel spins. Relaxing this order promised next to no gain, so its structure is the one to which the parallel start relaxed. The order that is lowest in the list ends 0.6 meV per Sc above this one. The list leaves out further states, from +0.3 up."]}}